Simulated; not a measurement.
{"formula": "UBi2", "space_group": "P4/nmm", "property": "altermagnetism and spin splitting", "method": {"name": "r²SCAN+rVV10", "program": "dft", "known_error": "Its classing of a given order agreed with a second analysis for all 137 antiferromagnets in our tests, so it is as sure as the calculated order and structure."}, "notes": ["These values belong to the calculated collinear order, which may well not be the real one, and another order would have others.", "In the calculated order, spins are opposed in half of the U–U pairs at 4.48 Å and in half at 5.03 Å. The real crystal's pattern can be another.", "The values leave out spin–orbit coupling.", "The remaining notes are on the crystal's structure and ground state.", "A partly filled 5f shell has several states in r²SCAN, and a calculation can end in one that is up to 0.1 eV per atom above the lowest, with another gap and another ranking of the magnetic orders. In our tests, r²SCAN's volumes for metals with moments on uranium ran from 4% too small to 7% too large.", "The moments on uranium are the spins alone, without the orbital moment, which opposes the spin and is usually as large or larger. The real moments on uranium, and their order, may be quite different, and in many such metals they vanish.", "DFT can miss strong correlation in the 5f bands of uranium, so the real states at the Fermi level may be quite different.", "r²SCAN+rVV10 can give a metal moments that are too large, or that the real one lacks, and can choose the wrong order."], "caution": "The crystal's structure or ground state is in some doubt; see the notes after the results.", "structure": {"origin_choice": 2, "cell": {"a": 4.475, "c": 9.093}, "sites": [["U", "2c", 0.25, 0.25, 0.2848], ["Bi", "2a", 0.75, 0.25, 0], ["Bi", "2c", 0.25, 0.25, 0.6431]], "relaxed_in": "r²SCAN+rVV10", "starting_structure": "a measured one from the Crystallography Open Database"}, "values": {"is_altermagnet": false, "largest_spin_moment_within_a_sphere_μB": 2.49}, "measured": ["Measured: ordered moment 2.1 μB (for U)."], "ground_state": {"method": "r²SCAN+rVV10", "program": "dft", "energy_above_hull_meV_per_atom": 0, "magnetic_order": "antiferromagnetic"}, "notes_on_the_results": {"notes": ["It isn't an altermagnet, since a translation takes one spin's atoms to the other's, which makes the two spins' bands the same at every k-point. None of the orders that were searched is one.", "The remaining notes are on the crystal's structure and ground state.", "In its magnetic order, a distortion strains the crystal by up to 1.7% and shifts atoms by up to 0.02 Å, which is averaged out in the structure that is given."]}}